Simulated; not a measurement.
{"formula": "YCr5Fe7", "space_group": "Imm2", "property": "magnetic ground state among collinear orders", "method": {"name": "r²SCAN", "program": "dft", "known_error": "On metals of V to Ni other than oxides and halides in our tests, it told rightly whether a magnet has a net moment or is an antiferromagnet in 82 of 96, made strong magnets' net moments 14% too large on average, and gave moments to 13 of 22 that have no magnetic order. Its competing phases and elements may have used any of our builds. Put on one zero, their energies agreed within 0.13 meV per atom in nine of ten, but about one magnetic run in fifty ended in another state."}, "notes": ["The moments are spins alone, and a site's is that within a sphere whose radius is about 0.4 of its atom's shortest bond.", "A label such as Cr1 counts that element's sites, in the structure's order.", "Moments that are too large can reverse the polarisation's sign, as they do in iron.", "r²SCAN puts the magnetic metals Cr, Fe and Co too low in energy beside many of their compounds, so one that has been made can seem unstable, most of all where that element is among its competing phases.", "In our tests r²SCAN made most magnetic metals' net moments too large, a few by over half. A weak moment can be several times too large, and even a large one may not be real.", "r²SCAN's large moments on Cr made several metals' volumes over 5% too large in our tests."], "caution": "Some of these results are doubtful; see the notes after them.", "values": {"magnetic_order": "ferrimagnetic", "kind_of_order_is_decided_in_this_method": true, "net_moment_μB_per_formula_unit": 13.26, "magnetisation_T": 0.86, "site_moments_μB": {"Y": -0.27, "Cr1": -2.78, "Cr2": 2.57, "Cr3": -2.63, "Cr4": [2.46, -2.82], "Fe1": 2.82, "Fe2": [2.82, 2.76], "Fe3": 2.52}, "spin_polarisation_at_fermi_level_percent": -21, "list_of_orders": [{"order": "the ground state's order (spins opposed in all of the Cr1–Cr2 pairs at 2.35 Å, all of the Cr4–Cr4 pairs at 2.40 Å, none of the Fe1–Fe3 pairs at 2.46 Å, all of the Cr3–Fe3 pairs at 2.48 Å, half of the Cr4–Fe3 pairs at 2.64 Å and all of the Cr1–Fe3 pairs at 2.65 Å)", "energy_meV_per_magnetic_atom": -64}, {"order": "spins opposed in all of the Cr1–Cr2 pairs at 2.35 Å, none of the Cr4–Cr4 pairs at 2.40 Å, none of the Fe1–Fe3 pairs at 2.46 Å, none of the Cr3–Fe3 pairs at 2.48 Å, all of the Cr4–Fe3 pairs at 2.64 Å and none of the Cr1–Fe3 pairs at 2.65 Å", "energy_meV_per_magnetic_atom": -14.1}, {"order": "spins opposed in all of the Cr1–Cr2 pairs at 2.35 Å, none of the Cr4–Cr4 pairs at 2.40 Å, none of the Fe1–Fe3 pairs at 2.46 Å, none of the Cr3–Fe3 pairs at 2.48 Å, all of the Cr4–Fe3 pairs at 2.64 Å and all of the Cr1–Fe3 pairs at 2.65 Å", "energy_meV_per_magnetic_atom": 0}, {"order": "Cr opposed to Fe (spins opposed in none of the Cr1–Cr2 pairs at 2.35 Å, none of the Cr4–Cr4 pairs at 2.40 Å, none of the Fe1–Fe3 pairs at 2.46 Å, all of the Cr3–Fe3 pairs at 2.48 Å, all of the Cr4–Fe3 pairs at 2.64 Å and all of the Cr1–Fe3 pairs at 2.65 Å)", "energy_meV_per_magnetic_atom": 45}]}, "structure": {"cell": {"a": 4.837, "b": 8.582, "c": 8.664}, "sites": [["Y", "2a", 0, 0, 0], ["Cr", "2a", 0, 0, 0.364], ["Cr", "2a", 0, 0, 0.6354], ["Cr", "2b", 0, 0.5, 0.2737], ["Cr", "4d", 0, 0.3604, 1.0011], ["Fe", "2b", 0, 0.5, 0.7197], ["Fe", "4d", 0, 0.2903, 0.508], ["Fe", "8e", 0.2473, 0.2511, 0.7518]], "relaxed_in": "r²SCAN", "starting_structure": "a calculated one from the Materials Project"}, "ground_state": {"method": "r²SCAN", "program": "dft", "energy_above_hull_meV_per_atom": 170}, "notes_on_the_results": {"notes": ["By their coarse meshes of k-points, the list's energies can be several meV off.", "The polarisation is averaged over about 0.1 eV, and is negative since it favours the minority spin.", "Spins are opposed in all of the Cr1–Cr2 pairs at 2.35 Å and in none of the Fe3–Fe3 pairs at 2.39 Å.", "This is the lowest state found from 75 collinear starts. The list's distances and energies, per Cr or Fe atom, are from rougher runs with fewer k-points, on one structure close to the final one. With the two compared states relaxed and with the full k-points, this state lies 48 meV per Cr or Fe atom below the state that parallel spins led to. Some spins of a parallel start turned over by themselves, so there is no relaxed parallel state to compare with. The list leaves out further states, from +20 up.", "By our own fit to the orders' energies, the couplings compete. So a non-collinear order, which this search leaves out, is likely to be lower.", "In its magnetic order, a distortion strains the crystal by up to 0.4% and shifts atoms by up to 0.09 Å, which is averaged out in the structure that is given."]}}